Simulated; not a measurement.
{"series": "Fluorite oxides with 2 La on cation sites and 1 anion vacancy, in a cell of 32 formula units, as a (111) film at -2% strain", "what_changes": "the host", "about": "These values are gathered from the members' own records, and the series may have further members that aren't given here. A pair of members is compared in the methods that have both. The methods disagree on it if two put it in opposite orders, each by more than any stated margin, and it's otherwise too close to tell if one is within that margin. Signs are counted likewise. A percentage is null where the mean size is within the margin. Agreement between methods doesn't show that they're right.", "quantities": [{"quantity": "the tetragonal (P4₂/nmc) phase's energy over that of the polar phase in the film's named orientation, in meV per formula unit"}, {"quantity": "the best-oriented polar phase's energy over that of the polar phase in the film's named orientation, in meV per formula unit"}, {"quantity": "the polar phase's gap, in eV", "methods_and_checks": ["DFT, from structures that the learned potential PET-MAD proposed. Each semilocal functional has its own relaxations, and any other method is a single point on those of r²SCAN+rVV10. A film is a bulk cell, strained from its own composition's stress-free polar phase. The gap counts a defect's level. The nearest checks against measurements follow. The HSE06 gap, against a film of Hf0.5Zr0.5O2: 6% too high on 1 value (mark 10%). This met our marks."], "members": [{"member": "Hf0.5Zr0.5O2", "r²SCAN+rVV10": 4.02, "r²SCAN": 4.18, "PBEsol": 3.68, "LDA": 3.47, "HSE06": 5.09}, {"member": "HfO2", "r²SCAN+rVV10": 3.99, "r²SCAN": 4.21, "PBEsol": 3.51, "LDA": 3.46, "HSE06": 5.06}, {"member": "ZrO2", "r²SCAN+rVV10": 3.98, "r²SCAN": 4.04, "PBEsol": 3.54, "LDA": 3.53, "HSE06": 5.07}], "agreement": {"margin": 0.03, "all methods": {"on_each_member's_sign": {"agree": 3, "disagree": 0}, "on_each_pair's_order": {"agree": 0, "disagree": 2, "too_close_to_tell": 1}}, "r²SCAN against r²SCAN+rVV10": {"on_each_member's_sign": {"agree": 3, "disagree": 0}, "on_each_pair's_order": {"agree": 1, "disagree": 0, "too_close_to_tell": 2}, "mean_difference": 0.147, "mean_absolute_difference_as_percent_of_the_mean_size": 3.7, "mean_absolute_difference_in_changes_between_members_as_percent_of_their_mean_size": null}, "PBEsol against r²SCAN+rVV10": {"on_each_member's_sign": {"agree": 3, "disagree": 0}, "on_each_pair's_order": {"agree": 1, "disagree": 0, "too_close_to_tell": 2}, "mean_difference": -0.42, "mean_absolute_difference_as_percent_of_the_mean_size": 10.5, "mean_absolute_difference_in_changes_between_members_as_percent_of_their_mean_size": null}, "LDA against r²SCAN+rVV10": {"on_each_member's_sign": {"agree": 3, "disagree": 0}, "on_each_pair's_order": {"agree": 0, "disagree": 1, "too_close_to_tell": 2}, "mean_difference": -0.51, "mean_absolute_difference_as_percent_of_the_mean_size": 12.8, "mean_absolute_difference_in_changes_between_members_as_percent_of_their_mean_size": null}, "HSE06 against r²SCAN+rVV10": {"on_each_member's_sign": {"agree": 3, "disagree": 0}, "on_each_pair's_order": {"agree": 0, "disagree": 0, "too_close_to_tell": 3}, "mean_difference": 1.08, "mean_absolute_difference_as_percent_of_the_mean_size": 26.9, "mean_absolute_difference_in_changes_between_members_as_percent_of_their_mean_size": null}}}, {"quantity": "the barrier to uniform reversal by the tetragonal structure, in meV per formula unit"}, {"quantity": "the barrier to uniform reversal across the cation planes, in meV per formula unit"}, {"quantity": "the barrier on the lowest free path found, in meV per formula unit"}, {"quantity": "the polarisation that reverses by the tetragonal structure, in μC/cm²", "methods_and_checks": ["DFT, from structures that the learned potential PET-MAD proposed. Each semilocal functional has its own relaxations, and any other method is a single point on those of r²SCAN+rVV10. A film is a bulk cell, strained from its own composition's stress-free polar phase. The nearest checks against measurements follow, for r²SCAN+rVV10. The polarisation by the tetragonal route, against spontaneous ones inferred from Y-doped HfO2 films: 12% off on 3 values (mark 20%). This met our marks. That polarisation, against √3 times the remanent one of (111) HfO2 films with Ce, Y or Zr: 2.1 times as large on 5 values (mark 20%); the changes are 46% off; 2 of 2 go the right way. This missed our marks. A remanent value counts only the part of a film that is polar and switches."], "members": [{"member": "Hf0.5Zr0.5O2", "r²SCAN+rVV10": 49.0, "r²SCAN": 46.4, "PBEsol": 48.0, "LDA": 50.3}, {"member": "HfO2", "r²SCAN+rVV10": 49.4, "r²SCAN": 46.9, "PBEsol": 49.4, "LDA": 51.1}, {"member": "ZrO2", "note": "No value, as the reversed state relaxed to a structure nearer to the tetragonal phase."}], "agreement": {"margin": 0.3, "all methods": {"on_each_member's_sign": {"agree": 2, "disagree": 0}, "on_each_pair's_order": {"agree": 1, "disagree": 0}}, "r²SCAN against r²SCAN+rVV10": {"on_each_member's_sign": {"agree": 2, "disagree": 0}, "on_each_pair's_order": {"agree": 1, "disagree": 0}, "mean_difference": -2.55, "mean_absolute_difference_as_percent_of_the_mean_size": 5.2, "mean_absolute_difference_in_changes_between_members_as_percent_of_their_mean_size": 25.0}, "PBEsol against r²SCAN+rVV10": {"on_each_member's_sign": {"agree": 2, "disagree": 0}, "on_each_pair's_order": {"agree": 1, "disagree": 0}, "mean_difference": -0.5, "mean_absolute_difference_as_percent_of_the_mean_size": 1.0, "mean_absolute_difference_in_changes_between_members_as_percent_of_their_mean_size": 250.0}, "LDA against r²SCAN+rVV10": {"on_each_member's_sign": {"agree": 2, "disagree": 0}, "on_each_pair's_order": {"agree": 1, "disagree": 0}, "mean_difference": 1.5, "mean_absolute_difference_as_percent_of_the_mean_size": 3.0, "mean_absolute_difference_in_changes_between_members_as_percent_of_their_mean_size": 100.0}}}, {"quantity": "the polarisation that reverses across the cation planes, in μC/cm²", "methods_and_checks": ["DFT, from structures that the learned potential PET-MAD proposed. Each semilocal functional has its own relaxations, and any other method is a single point on those of r²SCAN+rVV10. A film is a bulk cell, strained from its own composition's stress-free polar phase. The nearest checks against measurements follow, for r²SCAN+rVV10. The polarisation by the tetragonal route, against spontaneous ones inferred from Y-doped HfO2 films: 12% off on 3 values (mark 20%). This met our marks. That polarisation, against √3 times the remanent one of (111) HfO2 films with Ce, Y or Zr: 2.1 times as large on 5 values (mark 20%); the changes are 46% off; 2 of 2 go the right way. This missed our marks. A remanent value counts only the part of a film that is polar and switches."], "members": [{"member": "Hf0.5Zr0.5O2", "r²SCAN+rVV10": 63.1, "r²SCAN": 65.3, "PBEsol": 64.6, "LDA": 63.6}, {"member": "HfO2", "r²SCAN+rVV10": 64.3, "r²SCAN": 66.4, "PBEsol": 65.0, "LDA": 64.5}, {"member": "ZrO2", "r²SCAN+rVV10": 63.9, "r²SCAN": 65.6, "PBEsol": 64.9, "LDA": 65.4}], "agreement": {"margin": 0.3, "all methods": {"on_each_member's_sign": {"agree": 3, "disagree": 0}, "on_each_pair's_order": {"agree": 1, "disagree": 1, "too_close_to_tell": 1}}, "r²SCAN against r²SCAN+rVV10": {"on_each_member's_sign": {"agree": 3, "disagree": 0}, "on_each_pair's_order": {"agree": 2, "disagree": 0, "too_close_to_tell": 1}, "mean_difference": 2.0, "mean_absolute_difference_as_percent_of_the_mean_size": 3.1, "mean_absolute_difference_in_changes_between_members_as_percent_of_their_mean_size": 41.7}, "PBEsol against r²SCAN+rVV10": {"on_each_member's_sign": {"agree": 3, "disagree": 0}, "on_each_pair's_order": {"agree": 1, "disagree": 0, "too_close_to_tell": 2}, "mean_difference": 1.07, "mean_absolute_difference_as_percent_of_the_mean_size": 1.7, "mean_absolute_difference_in_changes_between_members_as_percent_of_their_mean_size": 66.7}, "LDA against r²SCAN+rVV10": {"on_each_member's_sign": {"agree": 3, "disagree": 0}, "on_each_pair's_order": {"agree": 2, "disagree": 1}, "mean_difference": 0.733, "mean_absolute_difference_as_percent_of_the_mean_size": 1.2, "mean_absolute_difference_in_changes_between_members_as_percent_of_their_mean_size": 108.3}}}]}